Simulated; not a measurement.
{"conductor": "TiN (rock salt)", "boundary": "Σ35 (513)[11-2] symmetric tilt boundary", "disorientation_deg": 34.0, "series": ["The resistance of grain boundaries in TiN (rock salt): symmetric tilt about [11-2]", "The resistance of the Σ35 (513)[11-2] symmetric tilt boundary in cubic conductors"], "method": "Landauer transmission at zero bias between two semi-infinite perfect crystals, from plane-wave PAW DFT in our DFT code, in r²SCAN, PBEsol and LAK (the meta-GGA of Lebeda, Aschebrock and Kümmel), all on one structure. The junction's potential comes from a slab of 136 atoms, with about 15 Å or more of each crystal, k-points that span 57 Å or more, Fermi–Dirac occupations at 300 K and no search for lower electronic states. Each crystal's potential comes from a bulk run of its own. The plane waves fade out smoothly around 510 eV in r²SCAN, 480 eV in PBEsol and 570 eV in LAK. The conductance per area, G, is averaged over the electrons' energies at 300 K, with the atoms at rest, and is summed over 512 inequivalent k-points in r²SCAN, which the program refined. With G₁ and G₂ the perfect crystals' ballistic conductances, the specific resistance is 1/G − (1/G₁ + 1/G₂)/2, a formula that takes the arriving electrons' directions to be randomised. 1 fΩ m² is 10⁻¹⁵ Ω m². In r²SCAN, PBEsol and LAK we left out the program's second self-consistent run, at 300 K and on refined k-points.", "structure_found_by": "The clean boundary is flat, ordered and at 0 K. 444 trials on interatomic potentials, ranked by the learned potential PET-MAD, proposed its forms, at the crystal's own composition. r²SCAN relaxed the best in a periodic bicrystal, whose boundaries are about 13 Å apart, and this is the lowest that ended soundly, or the simplest that ties with it. It was then set between two perfect crystals at r²SCAN's lattice, which were held at the offset of that bicrystal's grains, and r²SCAN relaxed the 19 Å between them again, in a slab with about 7 Å or more of each.", "tests": "On 15 ordered grain boundaries in 11 conductors, 25 Å of each crystal in the slab changed the resistance by at most 0.5%. Relaxing a region about 10 Å thicker around each of those boundaries changed its resistance by at most 2%. As a second code, SIESTA with TBtrans repeated 200 of our smaller ordered boundaries in PBEsol, on the same structures and by the same formula. Of those, 95 had a guest, and 183 were drawn at random. It gave no result on 2 more. Our DFT code's whole resistance differed from SIESTA's by a median 1.3%, and by at most 20%.", "lab_check": "We found no usable measurement of the resistance of a boundary or fault in such a compound. On elemental metals' clean boundaries this method missed its lab check, as in earlier studies, since real polycrystals resisted up to several times as much.", "doubts": ["Some of these results are doubtful; see the notes after them."], "results": {"r²SCAN": {"specific_resistance_fOhm_m2": 0.973, "conductance_per_fOhm_m2": 0.5649, "perfect_crystal's_ballistic_conductance_per_fOhm_m2": 1.25, "percent_of_channels_reflected": 55.0, "program's_estimate_of_the_k_sum's_error_in_the_conductance_percent": 0.7}, "PBEsol": {"specific_resistance_fOhm_m2": 0.947, "conductance_per_fOhm_m2": 0.573, "perfect_crystal's_ballistic_conductance_per_fOhm_m2": 1.25, "percent_of_channels_reflected": 54.2, "program's_estimate_of_the_k_sum's_error_in_the_conductance_percent": 0.7}, "LAK": {"specific_resistance_fOhm_m2": 0.987, "conductance_per_fOhm_m2": 0.5608, "perfect_crystal's_ballistic_conductance_per_fOhm_m2": 1.26, "percent_of_channels_reflected": 55.4, "program's_estimate_of_the_k_sum's_error_in_the_conductance_percent": 0.7}}, "range_across_methods_as_percent_of_their_mean": 4.2, "resistivity_that_one_such_boundary_across_a_line_every_10_nm_would_add_uOhm_cm": {"r²SCAN": 9.73, "PBEsol": 9.47, "LAK": 9.87}, "copper_calculated_likewise": {"boundary": "Σ5 (210)[001] symmetric tilt boundary", "specific_resistance_fOhm_m2": {"r²SCAN": 0.142, "PBEsol": 0.14, "LAK": 0.146}, "this_boundary's_over_that": {"r²SCAN": 6.9, "PBEsol": 6.8, "LAK": 6.8}}, "the_boundary": {"about": "In r²SCAN, for the clean boundary in the periodic bicrystal. A bond joins unlike atoms within 2.64 Å. An atom is disturbed if its neighbours lie, as a root mean square, over a tenth of the shortest bond from their places in either grain.", "lattice_constants_A": [4.232, 4.232, 4.232], "energy_J_m2": 2.518, "excess_volume_A3_per_A2": 0.58, "repeat's_area_A2": 26.5, "the_boundary's_plane_is": "no mirror or glide plane", "disturbed_atoms_per_nm2": 56.6, "net_bonds_missing_per_nm2": 18.9, "shortest_distances_A": {"bicrystal": {"N–N": 2.44, "N–Ti": 1.93, "Ti–Ti": 2.84}, "bulk": {"N–N": 2.99, "N–Ti": 2.12, "Ti–Ti": 2.99}}}, "its_electrons": {"method": "r²SCAN", "percent_reflected_at_0.15_eV_below_the_Fermi_level_at_it_and_0.15_eV_above": [56, 55, 55], "least_and_most_Bader_charge_e": {"between_the_crystals": {"Ti": [1.49, 1.9], "N": [-1.86, -1.56]}, "in_the_lower_crystal": {"N": -1.83, "Ti": 1.83}}}, "structure": {"repeat_in_the_plane_A": [[5.1833, 0.0, 0.0], [-0.8639, 5.1108, 0.0]], "lower_crystal": {"fills_the_heights_below_A": 3.842, "vectors_A": [[0.8639, -5.1108, 0.0], [5.1833, 0.0, 0.0], [2.5917, -1.3142, 0.7154]], "atoms_A": [["Ti", 0.959, 1.961, 6.883], ["N", 0.959, 3.713, 10.102]]}, "atoms_between_A": [["Ti", 1.835, 2.103, 4.033], ["N", 2.688, 4.008, 4.372], ["Ti", 4.421, 0.791, 4.731], ["N", 0.094, 2.691, 5.095], ["Ti", 0.958, 4.59, 5.438], ["N", 2.688, 1.374, 5.816], ["Ti", 3.537, 3.284, 6.161], ["N", 0.096, 0.06, 6.53], ["Ti", 0.949, 1.96, 6.893], ["N", 1.83, 3.856, 7.243], ["Ti", 3.546, 0.653, 7.587], ["N", 4.417, 2.542, 7.955], ["Ti", 0.119, 4.426, 8.31], ["N", 1.815, 1.241, 8.651], ["Ti", 2.725, 3.128, 9.041], ["N", 3.55, 5.029, 9.388], ["Ti", 0.086, 1.797, 9.763], ["N", 0.95, 3.713, 10.097], ["Ti", 2.636, 0.53, 10.444], ["N", 3.575, 2.391, 10.872], ["Ti", 4.361, 4.314, 11.251], ["N", 0.95, 1.07, 11.58], ["Ti", 1.818, 2.997, 11.794], ["N", 2.675, 4.916, 12.082], ["Ti", 4.488, 1.713, 12.58], ["N", 0.164, 3.502, 13.157], ["Ti", 1.93, 0.186, 13.279], ["N", 2.501, 4.666, 14.503], ["Ti", 1.701, 2.817, 14.73], ["N", 0.827, 0.933, 14.911], ["Ti", 4.203, 4.207, 15.279], ["N", 3.356, 2.285, 15.723], ["Ti", 2.541, 0.383, 16.073], ["N", 0.764, 3.567, 16.39], ["Ti", -0.119, 1.679, 16.687], ["N", 3.393, 4.889, 17.118], ["Ti", 2.497, 3.012, 17.512], ["N", 1.632, 1.107, 17.844], ["Ti", -0.078, 4.297, 18.172], ["N", 4.237, 2.414, 18.543], ["Ti", 3.378, 0.532, 18.913], ["N", 1.629, 3.737, 19.277], ["Ti", 0.763, 1.825, 19.621], ["N", 4.231, 5.042, 19.974], ["Ti", 3.351, 3.159, 20.333], ["N", 2.503, 1.25, 20.688], ["Ti", 0.77, 4.459, 21.049], ["N", -0.094, 2.564, 21.414], ["Ti", 4.229, 0.669, 21.782], ["N", 2.5, 3.88, 22.129], ["Ti", 1.653, 1.976, 22.484], ["N", 0.776, 0.082, 22.84]], "upper_crystal": {"fills_the_heights_above_A": 23.019, "vectors_A": [[-0.8639, 5.1108, 0.0], [-5.1833, 0.0, 0.0], [-2.5917, 1.3142, 0.7154]], "atoms_A": [["Ti", 3.361, 3.15, 20.337], ["N", 3.361, 1.398, 23.556]]}}, "notes_on_the_results": {"doubts": ["In the transmission's longer slab r²SCAN leaves a force of 0.12 eV/Å on a relaxed atom."]}, "run_times": ["r²SCAN relaxation between two leads, in our DFT code (92 atoms): 15 s on one H100.", "r²SCAN transmission in our DFT code (136 atoms): 1,391 s on 32 vCPUs (AMD EPYC 9755).", "PBEsol transmission in our DFT code (136 atoms): 658 s on 32 vCPUs (AMD EPYC).", "LAK transmission in our DFT code (136 atoms): 1,337 s on 32 vCPUs (AMD EPYC)."]}